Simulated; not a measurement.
{"formula": "BaLaCuO2(BO3)", "space_group": "P4bm", "property": "piezoelectric response", "method": {"name": "r²SCAN, from the Berry phases and stresses of strained cells, the Born charges and the vibrations at Γ, at 0 K, with those charges from Berry phases, and with the electronic permittivity in HSE06, in its magnetic order", "program": "dft", "known_error": "In our tests of r²SCAN on three crystals like wurtzite, d₃₃ was 2 to 20% from the measured one, and a soft crystal's coefficients, or those whose electrons' and atoms' parts largely cancel, can be much further off; none of those tests was on a magnet."}, "notes": ["Perturbation theory here doesn't take r²SCAN with spin, so the electronic permittivity, on which k² and g rest in part, is HSE06's. In our tests HSE06's electronic permittivity was 5% below the measured one in MnO, and 7 to 25% below PBEsol+U's in four oxides.", "The coefficients are the independent ones of one domain, in Voigt's notation, with x along a and y in the plane of a and b. e is for a held strain, and d for a free crystal.", "The remaining notes are on the crystal's structure and ground state.", "r²SCAN can choose the wrong magnetic order, or give one to a crystal that really has none."], "caution": "The crystal's structure or ground state is in some doubt; see the notes after the results.", "structure": {"cell": {"a": 5.564, "c": 7.543}, "sites": [["Ba", "2a", 0, 0, 0], ["La", "2a", 0, 0, 0.4951], ["Cu", "2b", 0.5, 0, 0.2656], ["B", "2b", 0.5, 0, 0.7666], ["O", "2b", 0.5, 0, 0.9502], ["O", "4c", 0.1541, 0.6541, 0.6791], ["O", "4c", 0.2519, 0.7519, 0.284]], "relaxed_in": "r²SCAN", "starting_structure": "a measured one from the Crystallography Open Database"}, "values": {"largest_longitudinal_e_C_per_m2": 1.33, "largest_longitudinal_d_pC_per_N": 8.9, "largest_shear_d_pC_per_N": 7.2, "size_of_hydrostatic_d_pC_per_N": 6.6, "largest_longitudinal_g_mV_m_per_N": 51.6, "largest_thickness_coupling_k2_percent": 6.2, "largest_shear_thickness_coupling_k2_percent": 2.6, "largest_clamped_film_e31f_C_per_m2": 0.35, "largest_harvesting_figure_GPa": 0.7, "e_C_per_m2": {"e15": 0.22, "e31": 0.15, "e33": 1.33}, "d_pC_per_N": {"d15": 4.8, "d31": -1.2, "d33": 8.9}, "elastic_constants_GPa": {"C11": 250, "C12": 89.4, "C13": 61.1, "C33": 165, "C44": 45.6, "C66": 68.8}}, "ground_state": {"method": "r²SCAN", "program": "dft", "energy_above_hull_meV_per_atom": 0, "magnetic_order": "antiferromagnetic"}, "notes_on_the_results": {"notes": ["The longitudinal e is largest in size along c, at +1.33 C/m². Of that, −0.08 comes from the electrons with the atoms held, and +1.41 from the atoms' shifts.", "A plate's most nearly longitudinal thickness vibration has a coupling k² of up to 6.2%, with the plate's normal along c. Along it, the static permittivity with the cell held is 18.3, and the stiffness against stretching is 165 GPa. A shear thickness vibration's k² is up to 2.6%, with the normal along (x, y, z) = (0.71, 0.00, 0.70). Its motion is along (x, y, z) = (−0.57, 0.00, 0.82), with an e of 0.53 C/m² in size and a stiffness at zero field of 68.9 GPa. The static permittivity along that normal is 16.7.", "In a film that its substrate holds in the plane, the transverse coefficient e₃₁,f, which is the charge on its faces for a stretch in the plane, is up to 0.35 C/m² in size, with the film's normal along c. With that normal, e₃₁,f is −0.35 C/m² for any stretch in the plane. Of the −0.35, +0.09 comes from the electrons with the atoms held, and −0.44 from the atoms' shifts. The harvesting figure e₃₁,f²/ε is up to 0.7 GPa, with the normal along c, where the film's relative permittivity is 19.5.", "In size, the largest longitudinal d is 8.9 pC/N, along c. The largest voltage coefficient g of a plate with electrodes on its faces, which is d over the free crystal's permittivity, both along its normal, is 51.6 mV m/N, along c. The largest shear coefficient of any cut is 7.2 pC/N in size, with the field along any direction 44° from c, and the shear in a plane that contains the field. The hydrostatic coefficient, which is the polarisation that an equal pressure on all sides gives, is 6.6 pC/N in size. For a field along the polar axis, in whichever sense gives the larger result, the least of the three principal strain coefficients is −1.2 pC/N.", "For comparison, the crystal was relaxed again and calculated wholly in PBEsol, with a U of 7 eV on Cu. Its volume there is 1.8% smaller. That gives a largest longitudinal e of 1.17 C/m² and d of 7.0 pC/N. That relaxation, and any run in PBEsol with phonons or Berry phases, count in this record's times, but not in its values.", "The remaining notes are on the crystal's structure and ground state.", "Without a U, the gap in r²SCAN of a compound with moments on an open d shell can be several times too narrow."]}, "run_times": {"this_property": ["r²SCAN finite-difference Γ-point phonons with their ground state (18 atoms, 96 k-points, spin-polarised): 28 min on 16 vCPUs (AMD EPYC).", "r²SCAN single point with Berry-phase polarisation, 29 runs (18 atoms, spin-polarised): from 66 s (180 k-points) to 3.6 min (245 k-points) on 16 vCPUs (AMD EPYC), summing to 62 min.", "HSE06 single point (18 atoms, 36 k-points, spin-polarised): 50 s on 16 vCPUs (AMD EPYC).", "HSE06 DFPT permittivity and Born charges with their ground state (18 atoms, 36 k-points, spin-polarised): 13 min on 32 vCPUs (AMD EPYC).", "PBEsol+U single point, 4 runs (18 atoms, 36 k-points, spin-polarised): from 14 s (light settings) to 22 s on 4 vCPUs (AMD EPYC), summing to 68 s.", "PBEsol+U single point, 2 runs (18 atoms, spin-polarised): 20 s (245 k-points) and 26 s (256 k-points) on 16 vCPUs (AMD EPYC).", "PBEsol+U search for the lowest filling of the orbitals, 2 runs (18 atoms, 18 k-points, spin-polarised, light settings): 13 to 17 s each on 4 vCPUs (AMD EPYC).", "PBEsol+U relaxation (18 atoms, 72 k-points, spin-polarised, 8 steps): 26 s on 16 vCPUs (AMD EPYC).", "PBEsol+U single point with band energies, 2 runs (18 atoms, 245 k-points, spin-polarised): 27 s (bands at 31 k-points) and 37 s (bands at 121 k-points) on 16 vCPUs (AMD EPYC).", "PBEsol+U DFPT Γ-point phonons, permittivity and Born charges with their ground state (18 atoms, 96 k-points, 384-point k-mesh for the field's response in a reduced basis, spin-polarised): 25 min on 16 vCPUs (AMD EPYC).", "PBEsol+U single point with Berry-phase polarisation, 5 runs (18 atoms, 180 k-points, spin-polarised): 51 s to 2.1 min each on 16 vCPUs (AMD EPYC), summing to 6.7 min.", "Together these used 40 vCPU-hours."]}}